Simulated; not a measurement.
{"formula": "Ba2La2Mn4O11", "space_group": "Cmmm", "property": "lattice thermal conductivity", "of": {"temperature_K": 600}, "method": {"name": "the phonons' Boltzmann equation with three-phonon, four-phonon and isotope scattering but none by spins, and wave-like tunnelling between branches, on forces from r²SCAN+U", "program": "The DFT code, phono3py 4.13 and FourPhonon 1.3, with our own scripts for the force constants", "known_error": "In our test of r²SCAN near 300 K on 7 crystals with such strongly damped phonons, it was typically a factor of 1.4 from the measured value, and mostly too low. None of those was a metal or a magnet, or held hydrogen."}, "notes": ["The crystal is taken as perfectly ordered, and any mixing of its elements on one kind of site, as in a solid solution, would usually lower the conductivity, and greatly if their masses differ widely.", "The conductivity is a mean over directions, for the perfect lattice as it is at 0 K, whether or not that survives to this temperature.", "The force constants were fitted to the forces in 38 randomly displaced supercells, without the long-range forces of Born charges, for which the crystal's gap in r²SCAN+U is too narrow.", "The forces are those of the antiferromagnetic state that was calculated, at 0 K. Heat that the spins carry is left out, and so is their scattering of phonons. That scattering would lower the lattice's part, above all where the spins are disordered. In our test at 300 K, MnF₂, MnO and MnTe, and NiO and Fe₂O₃ with a U, came out at 0.7 to 1.4 times their measured conductivities, but Cr₂O₃ at 3.4 times.", "The strongest bonds set the cubic forces' share, which says little of a loosely held atom.", "The carriers' medians are weighted by the heat that each mode carries, and that of the free path needn't be the product of the other two. These medians follow whichever modes still carry the heat, so more scattering can raise them.", "Branches are counted from the lowest at each wavevector.", "The phonons' mesh has 390 wavevectors, and a listed mode's share of the heat is that of all its equivalent wavevectors together. The modes nearest Γ also stand for the longer waves that the mesh misses, so their shares, and those of the lowest frequencies, depend on the mesh.", "Tunnelling between branches is in the conductivity, and is left out of the shares of the heat and of the medians.", "The heat capacity and the diffusivity too are the vibrations' alone.", "Wavevectors q are in the reciprocal axes of the conventional cell. After ≡ comes the shortest equivalent one.", "The remaining notes are on the crystal's structure and ground state.", "In our tests on oxides, the gap in r²SCAN with a U missed measured ones by 0.5 eV on average, and was about as often too wide as too narrow.", "r²SCAN+U can choose the wrong magnetic order, or give one to a crystal that really has none."], "caution": "Some of these results are doubtful; see the notes after them.", "structure": {"cell": {"a": 8.209, "b": 15.495, "c": 3.869}, "sites": [["Ba", "4e", 0.25, 0.25, 0], ["La", "4g", 0.2673, 0, 0], ["Mn", "4j", 0, 0.1195, 0.5], ["Mn", "4j", 0, 0.3748, 0.5], ["O", "2c", 0.5, 0, 0.5], ["O", "4i", 0, 0.0945, 0], ["O", "4i", 0, 0.3823, 0], ["O", "4j", 0, 0.2528, 0.5], ["O", "8q", 0.2307, 0.1072, 0.5]], "relaxed_in": "r²SCAN+U (U = 1.7 eV on Mn)", "starting_structure": "a calculated one from the Materials Project"}, "values": {"conductivity_W_per_m_K": 2.3, "conductivity_by_axis_W_per_m_K": {"a": 2.1, "b": 2.0, "c": 2.8}, "isotopically_pure_conductivity_W_per_m_K": 2.3, "conductivity_in_100_nm_grains_W_per_m_K": 2.0, "conductivity_by_axis_within_one_100_nm_grain_W_per_m_K": {"a": 1.9, "b": 1.7, "c": 2.4}, "frequency_below_which_heat_is_carried_in_100_nm_grains_cm-1": {"50%": 66, "90%": 361}, "percent_of_heat_by_the_lowest_three_branches_in_100_nm_grains": 59, "lattice_thermal_diffusivity_mm2_per_s": 0.77, "isochoric_heat_capacity_MJ_per_m3_K": 3.03, "heat_carriers": {"median_free_path_nm": 17, "median_speed_km_per_s": 3.1, "median_lifetime_ps": 4.4, "percent_of_heat_capacity_that_carries_half_the_heat": 0.45}, "frequency_below_which_heat_is_carried_cm-1": {"50%": 61, "90%": 306}, "percent_of_heat_by_frequency_cm-1": {"0 to 50": 37, "50 to 100": 34, "100 to 150": 7, "150 to 200": 5, "200 to 250": 4, "250 to 300": 3, "300 to 350": 2, "350 to 400": 2, "400 to 450": 2, "over 450": 4}, "percent_of_heat_by_branch": {"1": 20, "2": 24, "3": 22, "4": 2, "5": 1, "6": 2, "7 to 57": 30}, "modes_that_carry_the_most_heat": [{"branch": 3, "at": "q = (0, 0, 1/13)", "equivalent_wavevectors": 2, "frequency_cm-1": 42, "speed_km_per_s": 6.2, "lifetime_ps": 12, "percent_of_heat": 3.6}, {"branch": 3, "at": "q = (0, 1/3, 1/13)", "equivalent_wavevectors": 4, "frequency_cm-1": 59, "speed_km_per_s": 5.6, "lifetime_ps": 6.8, "percent_of_heat": 3.4}, {"branch": 3, "at": "q = (0, 1/3, 0)", "equivalent_wavevectors": 2, "frequency_cm-1": 43, "speed_km_per_s": 5.8, "lifetime_ps": 9.8, "percent_of_heat": 3.1}, {"branch": 3, "at": "q = (1/5, 0, 1/13)", "equivalent_wavevectors": 4, "frequency_cm-1": 66, "speed_km_per_s": 5.7, "lifetime_ps": 5.6, "percent_of_heat": 3.1}, {"branch": 3, "at": "q = (1/5, 0, 0)", "equivalent_wavevectors": 2, "frequency_cm-1": 48, "speed_km_per_s": 5.7, "lifetime_ps": 8.0, "percent_of_heat": 2.8}, {"branch": 3, "at": "q = (1/5, 1/3, 0)", "equivalent_wavevectors": 4, "frequency_cm-1": 62, "speed_km_per_s": 5.1, "lifetime_ps": 5.5, "percent_of_heat": 2.5}, {"branch": 2, "at": "q = (0, 1/3, 0)", "equivalent_wavevectors": 2, "frequency_cm-1": 26, "speed_km_per_s": 3.5, "lifetime_ps": 22, "percent_of_heat": 2.4}, {"branch": 1, "at": "q = (0, 0, 1/13)", "equivalent_wavevectors": 2, "frequency_cm-1": 23, "speed_km_per_s": 3.4, "lifetime_ps": 25, "percent_of_heat": 2.4}], "heat_capacity_weighted_anharmonic_linewidth_percent_of_frequency": 5.6, "cubic_forces_at_classical_thermal_displacements_percent_of_harmonic": 22, "four_phonon_percent_of_heat_carrying_phonons_scattering": 11, "tunnelling_percent_of_conductivity": 28}, "ground_state": {"method": "r²SCAN+U", "program": "dft", "energy_above_hull_meV_per_atom": 0, "magnetic_order": "antiferromagnetic"}, "notes_on_the_results": {"notes": ["The conductivity would be 9% higher without four-phonon scattering, and unchanged in the relaxation-time approximation.", "Our own correction for the longest sound waves, which phono3py's mesh samples poorly, gives 12% of the conductivity.", "The grains' walls are taken to scatter every phonon. The conductivity in grains includes 0.66 W/(m K) of tunnelling, which was calculated again with the walls' scattering added to the modes' widths. The values by axis within one grain include tunnelling.", "Tunnelling isn't calculated again for the mean values without four-phonon scattering and with one isotope of each element, but is held at 0.66 W/(m K).", "By the fitted force constants, the lowest optical mode at Γ is 86 cm⁻¹, with 81% of its kinetic energy on Ba and 17% on La; and the lowest mode of the waves that double the cell, at the zone-boundary point q = (1, 0, 0) ≡ (0, 1, 0), is 65 cm⁻¹, moving the atoms mostly along a, with 78% of its kinetic energy on Ba and 11% on Mn. A mode can be low because its atoms are heavy, so these shares needn't show which atom is held most loosely.", "At 600 K its phonons are strongly damped. Heat then also shifts their frequencies, which is left out, and can change the value by a third or more.", "A separate calculation of its harmonic spectrum, by frozen waves, found no imaginary mode at its own wavevectors."]}, "run_times": {"this_property": ["Drawing of randomly displaced supercells: 3 s on 4 vCPUs (AMD EPYC).", "r²SCAN+U single point, 42 runs (spin-polarised): from 3.0 min (152 atoms, 12 k-points) to 14 min (152 atoms, 28 k-points) on 16 vCPUs (AMD EPYC), summing to 5.1 h.", "phono3py and FourPhonon, phonon Boltzmann transport with three-phonon scattering and randomly sampled four-phonon processes, after a fit of force constants to given forces (19 atoms, 390 three-phonon q-points): 4.1 min on 16 vCPUs (Intel Xeon).", "Together these used 83 vCPU-hours."]}}